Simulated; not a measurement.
{"formula": "Na2HPO4", "space_group": "P2_1/c", "property": "lattice thermal conductivity", "of": {"temperature_K": 300}, "method": {"name": "the phonons' Boltzmann equation with three-phonon, four-phonon and isotope scattering, and wave-like tunnelling between branches, on forces from r²SCAN", "program": "The DFT code, phono3py 4.13 and FourPhonon 1.3, with our own scripts for the force constants", "known_error": "In our test of r²SCAN near 300 K on 7 crystals with such strongly damped phonons, it was typically a factor of 1.4 from the measured value, and mostly too low. None of those was a metal or a magnet, or held hydrogen."}, "notes": ["The crystal is taken as perfectly ordered, and any mixing of its elements on one kind of site, as in a solid solution, would usually lower the conductivity, and greatly if their masses differ widely.", "The conductivity is a mean over directions, for the perfect lattice as it is at 0 K, whether or not that survives to this temperature.", "The force constants were fitted to the forces in 70 randomly displaced supercells, with Born charges found by perturbation theory with r²SCAN.", "The strongest bonds set the cubic forces' share, which says little of a loosely held atom.", "The carriers' medians are weighted by the heat that each mode carries, and that of the free path needn't be the product of the other two. These medians follow whichever modes still carry the heat, so more scattering can raise them.", "Branches are counted from the lowest at each wavevector.", "The phonons' mesh has 147 wavevectors, and a listed mode's share of the heat is that of all its equivalent wavevectors together. The modes nearest Γ also stand for the longer waves that the mesh misses, so their shares, and those of the lowest frequencies, depend on the mesh. The four-phonon rates are sampled at random, so the lifetime and share of a mode that is scattered mostly that way can be far off.", "Tunnelling between branches is in the conductivity, and is left out of the shares of the heat and of the medians.", "Hydrogen's zero-point motion is large, and its effect on the force constants is left out. In our test, r²SCAN gave LiH 1.5 times its measured conductivity, and NaH 3 times a pressed pellet's.", "An element's sites are numbered in the order in which the structure lists them.", "Wavevectors q are in the reciprocal axes of the conventional cell.", "The remaining notes are on the crystal's structure and ground state.", "The gap in r²SCAN is typically 20 to 30% too narrow, by our tests."], "caution": "Some of these results are doubtful; see the notes after them.", "values": {"conductivity_W_per_m_K": 1.5, "conductivity_by_axis_W_per_m_K": {"a": 1.1, "b": 2.0, "c": 1.2}, "principal_conductivities_W_per_m_K": [1.1, 1.4, 2.0], "isotopically_pure_conductivity_W_per_m_K": 1.5, "conductivity_in_100_nm_grains_W_per_m_K": 1.4, "conductivity_by_axis_within_one_100_nm_grain_W_per_m_K": {"a": 1.1, "b": 1.9, "c": 1.1}, "frequency_below_which_heat_is_carried_in_100_nm_grains_cm-1": {"50%": 70, "90%": 256}, "percent_of_heat_by_the_lowest_three_branches_in_100_nm_grains": 47, "lattice_thermal_diffusivity_mm2_per_s": 0.63, "isochoric_heat_capacity_MJ_per_m3_K": 2.36, "heat_carriers": {"median_free_path_nm": 3.6, "median_speed_km_per_s": 2.4, "median_lifetime_ps": 1.6, "percent_of_heat_capacity_that_carries_half_the_heat": 1.4}, "frequency_below_which_heat_is_carried_cm-1": {"50%": 67, "90%": 243}, "percent_of_heat_by_frequency_cm-1": {"0 to 100": 64, "100 to 200": 22, "200 to 300": 6, "300 to 400": 0, "400 to 500": 2, "500 to 600": 3, "over 600": 2}, "percent_of_heat_by_branch": {"1": 21, "2": 19, "3": 11, "4": 6, "5": 2, "6": 2, "7 to 96": 39}, "modes_that_carry_the_most_heat": [{"branch": 3, "at": "q = (0, 1/7, 0)", "equivalent_wavevectors": 2, "frequency_cm-1": 42, "speed_km_per_s": 5.7, "lifetime_ps": 6.1, "percent_of_heat": 4.3}, {"branch": 1, "at": "q = (0, 1/7, 0)", "equivalent_wavevectors": 2, "frequency_cm-1": 22, "speed_km_per_s": 3.1, "lifetime_ps": 15, "percent_of_heat": 3.2}, {"branch": 2, "at": "q = (0, 1/7, 1/3)", "equivalent_wavevectors": 4, "frequency_cm-1": 44, "speed_km_per_s": 3.1, "lifetime_ps": 5.1, "percent_of_heat": 2.9}, {"branch": 2, "at": "q = (1/7, 1/7, 0)", "equivalent_wavevectors": 4, "frequency_cm-1": 40, "speed_km_per_s": 3.1, "lifetime_ps": 5.2, "percent_of_heat": 2.6}, {"branch": 1, "at": "q = (1/7, 0, 0)", "equivalent_wavevectors": 2, "frequency_cm-1": 32, "speed_km_per_s": 3.0, "lifetime_ps": 8.1, "percent_of_heat": 2.5}, {"branch": 2, "at": "q = (1/7, 0, −1/3)", "equivalent_wavevectors": 2, "frequency_cm-1": 35, "speed_km_per_s": 3.0, "lifetime_ps": 6.8, "percent_of_heat": 2.3}, {"branch": 1, "at": "q = (1/7, 0, −1/3)", "equivalent_wavevectors": 2, "frequency_cm-1": 31, "speed_km_per_s": 2.7, "lifetime_ps": 7.4, "percent_of_heat": 2.1}, {"branch": 4, "at": "q = (1/7, 1/7, −1/3)", "equivalent_wavevectors": 4, "frequency_cm-1": 70, "speed_km_per_s": 3.7, "lifetime_ps": 2.6, "percent_of_heat": 2.1}], "heat_capacity_weighted_anharmonic_linewidth_percent_of_frequency": 5.2, "cubic_forces_at_classical_thermal_displacements_percent_of_harmonic": 15, "four_phonon_percent_of_heat_carrying_phonons_scattering": 25, "tunnelling_percent_of_conductivity": 39}, "structure": {"cell": {"a": 5.41, "b": 6.823, "c": 10.893, "beta": 116.13}, "sites": [["Na", "2a", 0, 0, 0], ["Na", "2c", 0, 0, 0.5], ["Na", "4e", 0.392, 0.2329, 0.3909], ["H", "4e", 0.044, 0.5053, 0.2643], ["P", "4e", 0.3377, 0.7485, 0.8091], ["O", "4e", 0.2114, 0.5772, 0.8547], ["O", "4e", 0.2174, 0.5537, 0.346], ["O", "4e", 0.2369, 0.7496, 0.655], ["O", "4e", 0.3534, 0.2432, 0.1055]], "relaxed_in": "r²SCAN", "starting_structure": "a calculated one from the Materials Project"}, "ground_state": {"method": "r²SCAN", "program": "dft", "energy_above_hull_meV_per_atom": 0, "magnetic_order": "none"}, "notes_on_the_results": {"notes": ["The direction of the lowest principal value lies 25° from a.", "The conductivity would be 25% higher without four-phonon scattering, and unchanged in the relaxation-time approximation.", "Our own correction for the longest sound waves, which phono3py's mesh samples poorly, gives 9% of the conductivity.", "The grains' walls are taken to scatter every phonon. The conductivity in grains includes 0.58 W/(m K) of tunnelling, which was calculated again with the walls' scattering added to the modes' widths. The values by axis within one grain include tunnelling.", "Tunnelling isn't calculated again for the mean values without four-phonon scattering and with one isotope of each element, but is held at 0.58 W/(m K).", "By the fitted force constants, the lowest optical mode at Γ is 62 cm⁻¹, with 55% of its kinetic energy on O (22% on O4 and 18% on O2), 30% on Na (30% on Na3) and 14% on P; and the lowest mode of the waves that double the cell, at q = (1/2, 0, 0), is 49 cm⁻¹, with 53% of its kinetic energy on O (18% on O1 and 14% on O2) and 38% on Na (29% on Na3). A mode can be low because its atoms are heavy, so these shares needn't show which atom is held most loosely.", "At 300 K its phonons are strongly damped. Heat then also shifts their frequencies, which is left out, and can change the value by a third or more.", "A separate calculation of its harmonic spectrum, by frozen waves, found no imaginary mode at its own wavevectors."]}, "run_times": {"this_property": ["Drawing of randomly displaced supercells: 3 s on 4 vCPUs (AMD EPYC).", "r²SCAN single point, 74 runs: from 6 s (96 atoms, 4 k-points) to 26 s (160 atoms, 6 k-points) on 16 vCPUs (AMD EPYC), summing to 16 min.", "r²SCAN DFPT permittivity and Born charges with their ground state (32 atoms, 30 k-points, further k-points of its own for the field's response): 21 s on 16 vCPUs (AMD EPYC).", "phono3py and FourPhonon, phonon Boltzmann transport with three-phonon scattering and randomly sampled four-phonon processes, after a fit of force constants to given forces (32 atoms, 147 three-phonon q-points): 8.2 min on 16 vCPUs (Intel Xeon).", "Together these used 6.6 vCPU-hours."]}}